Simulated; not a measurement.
{"step": "CHC* → CH* + C*", "face": "NiAl(110)", "about": "Part of a network of reactions for the thermal atomic layer deposition of NiAl on itself. The slab was cut from the crystal at rev-vdW-DF2's lattice (a = 2.881 Å), and is 6.2 Å thick, with its lowest 50% of atoms held and Al and Ni outermost. In rev-vdW-DF2 it had the lowest surface energy of 8 endings of 5 low-index faces that aren't polar, each in its smallest cell, at chemical potentials midway between those of the film's equilibria with its two neighbouring solids. In rev-vdW-DF2's tests of this slab with Cl, CO and an adatom, a finer k-mesh than the energies' moved an energy of adsorption by up to 0.02 eV (1.2%), a wider cell (where the site was the same) by 0.01 eV (1.1%), and more held layers by 0.04 eV (2.9%), where the percentages are of those energies' mean size.", "method": "Plane-wave PAW DFT in our DFT code. rev-vdW-DF2 made the structures and vibrations, from starts that learned potentials proposed, and r²SCAN+rVV10, optB88-vdW and RPBE are single points on those structures. optB88-vdW is close kin to rev-vdW-DF2, so their agreement shows little, and RPBE has no dispersion, so it binds large fragments too weakly. A star marks what is adsorbed. Each fragment is alone in its cell on a clean face, where a film that grows is crowded and rough. Energies are electronic, with no zero-point energy unless they say so. The slab is Al32Ni32, with its lowest 32 atoms held, in a cell of 0.94 nm² by 22.5 Å, with a dipole correction. Its k-mesh is 2×2 shifted for structures and 3×3 for energies, which are extrapolated from a Gaussian smearing of 0.2 eV. Each energy had a search for lower electronic states. rev-vdW-DF2's also tested for a magnet, and the other methods have spin only where it found one. Wavenumbers are with the slab held still, so by the reduced mass the stretch of a bond to one of its atoms is too low, by up to about half where that atom is much the lighter. Reactants and products are each at their lowest found, and apart, from runs that aren't among those timed here. Atoms count as bonded within 1.22 times the sum of their covalent radii plus 0.1 Å, and hollows of different stacking aren't told apart.", "search": "The learned potential PET-MAD began 18 scans and 40 guesses with the bonds half made, and refined the lowest, which it also tried at 24 other places. Another learned potential climbed from 32 copies of the lowest tops. DFT tried 2 of the lowest paths, and a lower one may exist. Moves between sites and conformers are taken to be faster than the step. One calculator jumped between all these structures, which is the likely cause of any warning on its trajectory's energy.", "known_errors": ["Against 15 barriers of small molecules on Ru, Rh, Ir and NiAl, derived from measurements (three are those of functionals that match molecular beams, one of them RPBE), the mean absolute error was 0.41 eV (46% of the mean size) in rev-vdW-DF2, 0.50 (55%) in r²SCAN+rVV10, 0.35 (39%) in optB88-vdW and 0.16 (18%) in RPBE. On average rev-vdW-DF2 put the 7 from the gas 0.56 eV (77%) too low, the 5 splittings on the surface 0.29 eV (31%) too low and the 3 recombinations 0.28 eV (22%) too high. In rev-vdW-DF2, 29 differences between them of over 0.2 eV (0.87 on average) were 58% off, and 86% had the right sign. So rev-vdW-DF2 missed our pass mark (0.2 eV and 25%, with differences under 50% off and 85% right in sign). RPBE met it. Trends between faces are barely tested. No measured case had a halogen, a precursor or a large ligand, or was on Mo or a silicide.", "A random 162 steps were searched again on PET-MAD alone, about three times as hard and from another seed. In rev-vdW-DF2 its top was over 0.1 eV lower (about 14% of a typical barrier) in 24, and that much higher in 11. Only 10 of the lower ones were converged saddles that lead to the products, and those were at most 0.5 eV lower.", "As a test of the program alone, VASP made r²SCAN+rVV10 single points on the same structures for 1099 steps of smaller fragments without spin. Its barriers differed from our DFT code's by a mean 0.004 eV (0.6% of their mean size), and by at most 0.03."], "outcome": "The top is a saddle that was converged on DFT's forces, with a negative curvature along its mode. DFT relaxations from its two sides gave the structures before and after it. Those could stop at 0.05 eV/Å, so either may be a shelf and no true minimum.", "top_above_the_reactants_eV": {"rev-vdW-DF2": 1.48, "r²SCAN+rVV10": 1.55, "optB88-vdW": 1.44, "RPBE": 1.51, "range": "0.11 eV, 7% of their mean size (0.11 eV without RPBE)"}, "reaction_energy_eV": {"rev-vdW-DF2": 0.31, "r²SCAN+rVV10": 0.29, "optB88-vdW": 0.31, "RPBE": 0.33, "range": "0.04 eV, 13% of their mean size (0.02 eV without RPBE)", "signs": "agree"}, "rates": {"about": "By transition-state theory, at kT/h over the highest in free energy of the top and the two sides, with no tunnelling, diffusion or count of equivalent paths. Where two fragments meet, a constant is per site, and is to be multiplied by both coverages. The adsorbate's atoms vibrate harmonically on a rigid slab, with imaginary modes and those under 50 cm⁻¹ raised to that, which understates the entropy of what is loosely bound.", "°C": [200, 300, 400], "forward": {"rev-vdW-DF2_zero_point_change_to_the_top_eV": -0.06, "rev-vdW-DF2_prefactor_over_the_top_at_300_°C_per_s": "4.9e+12", "log10_rate_constant_per_s": {"rev-vdW-DF2": [-2.5, 0.2, 2.1], "r²SCAN+rVV10": [-3.3, -0.5, 1.5], "optB88-vdW": [-2.1, 0.5, 2.3], "RPBE": [-2.8, -0.1, 1.8], "range": [1.2, 1.0, 0.8], "range_without_RPBE": [1.2, 1.0, 0.8]}}, "backward": {"rev-vdW-DF2_zero_point_change_to_the_top_eV": -0.02, "rev-vdW-DF2_prefactor_over_the_top_at_300_°C_per_s": "8.7e+12", "log10_rate_constant_per_s": {"rev-vdW-DF2": [0.8, 2.9, 4.4], "r²SCAN+rVV10": [-0.4, 2.0, 3.7], "optB88-vdW": [1.1, 3.2, 4.7], "RPBE": [0.6, 2.8, 4.3], "range": [1.5, 1.2, 1.0], "range_without_RPBE": [1.5, 1.2, 1.0]}}}, "in_rev-vdW-DF2": {"apart": {"CHC*": "C to 1 Al and 2 Ni (×2)", "CH*": "C to 2 Al and 2 Ni", "C*": "C to 3 Al and 2 Ni"}, "along_the_path": {"before": {"eV_against_the_top_on_the_structures_mesh": -1.49, "parting_C1–C2_Å": 1.36, "bonded": "C to 1 Al and 2 Ni; C to 1 Al and 1 Ni"}, "top": {"eV_against_the_top_on_the_structures_mesh": 0.0, "parting_C1–C2_Å": 2.28, "bonded": "C to 3 Al and 2 Ni; C to 2 Al and 1 Ni"}, "after": {"eV_against_the_top_on_the_structures_mesh": -0.35, "parting_C1–C2_Å": 2.92, "bonded": "C to 3 Al and 2 Ni; C to 2 Al and 2 Ni"}}, "at_the_top": {"bonds_to_the_slab_Å": {"C1–Ni(s)": [1.81, 1.82], "C1–Al(s)": [2.03, 2.14, 2.33], "C2–Al(s)": [1.98, 1.98], "C2–Ni(s)": [2.05]}, "own_bonds_Å": {"C2–H3": 1.1}, "bader_charge_e": -2.88, "bader_charges_e": {"C1": -1.59, "C2": -1.35, "H3": 0.06}, "work_function_eV": {"clean": 4.89, "with_it": 4.76}, "d_band_centre_of_the_bonded_atoms_when_clean_eV": -1.53, "largest_move_of_a_slab_atom_Å": 0.4, "wavenumbers_cm-1": "101 294 453 471 500 701 740 745 3031", "structure_Å": "C1 0.00 0.00 0.34; C2 -2.11 -0.27 1.16; H3 -1.94 -0.34 2.25; Al(s) -0.08 0.05 -1.98; Al(s) -1.66 1.34 0.10; Al(s) 1.65 -1.15 0.07; Ni(s) 0.96 1.49 -0.04; Ni(s) -0.99 -1.48 -0.05; Al(s) -3.46 -1.20 0.07"}}, "doubts": ["Some of these results are doubtful; see the notes after them."], "notes_on_the_results": {"doubts": ["On a rigid slab the saddle has no imaginary mode, so its lowest one is left out of the rates."]}, "run_times": ["a search for a fragment's poses with the learned potential PET-MAD (67 atoms): 80 s on 16 vCPUs (AMD EPYC).", "a search for a step's saddles with the learned potential PET-MAD (67 atoms): 282 s on 16 vCPUs (AMD EPYC).", "rev-vdW-DF2 search for a saddle and its ends in our DFT code, with the learned potential PET-MAD choosing the steps (67 atoms): 315 s on 16 vCPUs (AMD EPYC).", "rev-vdW-DF2 relaxation of a slab in our DFT code (64 atoms): 23 s on 16 vCPUs (AMD EPYC).", "rev-vdW-DF2 single point on a slab in our DFT code, with a search for lower electronic states, 3 runs (64 to 67 atoms): 11 to 148 s each on 16 vCPUs (AMD EPYC).", "r²SCAN+rVV10 single point on a slab in our DFT code, with a search for lower electronic states, 2 runs (64 to 67 atoms): 71 s each on 16 vCPUs (AMD EPYC).", "optB88-vdW single point on a slab in our DFT code, with a search for lower electronic states, 2 runs (64 to 67 atoms): 18 to 59 s each on 16 vCPUs (AMD EPYC, Intel Xeon).", "RPBE single point on a slab in our DFT code, with a search for lower electronic states, 2 runs (64 to 67 atoms): 17 to 21 s each on 16 vCPUs (AMD EPYC).", "searches for saddles and their ends with a learned potential, and not DFT (67 atoms): 14 s on one shared H100.", "rev-vdW-DF2 force constants of an adsorbate by finite differences in our DFT code (67 atoms): 140 s on 16 vCPUs (AMD EPYC)."]}